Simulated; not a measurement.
{"formula": "Nd2Zr2O7", "space_group": "Fd-3m", "property": "relaxed structure and ground state", "method": {"name": "optB88-vdW", "program": "VASP 6.6.1", "in_general": "The crystal is relaxed with density functional theory in VASP, a plane-wave PAW code, using optB88-vdW, a nonlocal van der Waals functional, with spin. DFT starts from a learned potential's guess (PET-MAD or PET-OMat) where that lies near the starting structure, and from the starting structure too where the guess goes far. A few collinear magnetic orders are tried wherever a moment survives, and the relaxation keeps the starting symmetry unless such an order lowers it. All this is at 0 K, for perfectly ordered crystals, without zero-point energy, spin–orbit coupling or a Hubbard U. VASP gives the energies, forces and stresses, and our own optimiser moves the atoms and the cell, with the stress corrected for the finite cutoff.", "caveats": ["Holding 4f in the core can leave false steps in formation energy against La and Lu, which keep it in the valence. We haven't measured them in optB88-vdW. A frozen 4f shell overstates the lanthanides' contraction. In our r²SCAN tests against measured cells, insulators' volumes were typically 2% too large with Pr or Nd and 1 to 2% too small with Dy to Tm, against 0.5% too large with Y, La or Lu.", "Our PAW files hold the 4f electrons of Nd in the core, as those of a trivalent ion, so its 4f moments and levels are left out unless a method treats that shell by name."]}, "notes": ["Nd is calculated as trivalent, with its 4f electrons held in the core, so their moment and levels are left out.", "Holding 4f in the core can leave false steps in formation energy against La and Lu, which keep it in the valence. We haven't measured them in optB88-vdW. A frozen 4f shell overstates the lanthanides' contraction. In our r²SCAN tests against measured cells, insulators' volumes were typically 2% too large with Pr or Nd and 1 to 2% too small with Dy to Tm, against 0.5% too large with Y, La or Lu."], "structure": {"origin_choice": 2, "cell": {"a": 10.736}, "sites": [["Nd", "16c", 0, 0, 0], ["Zr", "16d", 0.5, 0.5, 0.5], ["O", "8a", 0.125, 0.125, 0.125], ["O", "48f", 0.4154, 0.125, 0.125]], "relaxed_in": "optB88-vdW", "starting_structure": "a measured one from the Crystallography Open Database", "before_relaxation": {"space_group": "Fd-3m", "origin_choice": 2, "cell": {"a": 10.684}, "sites": [["Nd", "16c", 0, 0, 0], ["Zr", "16d", 0.5, 0.5, 0.5], ["O", "8a", 0.125, 0.125, 0.125], ["O", "48f", 0.4154, 0.125, 0.125]]}}, "values": {"volume_Å3_per_atom": 14.06, "density_g_per_cm3": 6.26, "formation_energy_eV_per_atom": -3.745, "band_gap_eV": 3.57, "least_direct_gap_eV": 3.59, "magnetic_order_without_4f_moments": "none"}, "measured": ["Measured at an unlisted temperature: a = 10.684 Å (Physica Status Solidi, Sectio B: Basic Research 101, 765, 1980; COD 1530978). The relaxed volume is 1.5% larger. In the measured cell, the relaxed fractional coordinates put every atom within 0.01 Å of its measured place."], "notes_on_the_results": {"notes": ["Relaxed Nd₂Zr₂O₇: space group Fd-3m, 22 atoms in the primitive cell, 14.06 Å³ per atom, 6.26 g/cm³", "Neighbours: Nd has 8 O (2 at 2.32 and 6 at 2.60 Å). Zr has 6 O at 2.10 Å [ZrO₆ octahedron, angles 82 to 98°]. O1 has 4 Nd at 2.32 Å. O2 has 2 Zr at 2.10 Å (129° apart) and 2 Nd at 2.60 Å. The shortest Nd–Nd distance is 3.80 Å, Nd–Zr 3.80 Å and Zr–Zr 3.80 Å.", "Formation energy: −3.745 eV per atom, from double hcp Nd (space group P6_3/mmc), hcp Zr (space group P6_3/mmc) and O₂ molecules.", "Magnetism: no moments survive from a start with parallel spins. Nd's 4f moment is left out, since its 4f electrons are held in the core.", "Band gap (optB88-vdW): 3.57 eV, indirect, from X to Γ. The least direct gap is 3.59 eV, at Γ."]}, "run_times": {"this_calculation": ["The learned potential PET-OMat, first guess at the structure, which DFT may not use (22 atoms): 9 s on 4 vCPUs (AMD EPYC).", "VASP, optB88-vdW single point, 2 runs (22 atoms): 49 s (16 k-points, spin-polarised, light settings) and 71 s (4×4×4 k-mesh) on 32 vCPUs (AMD EPYC).", "The learned potential PET-OMat, finite-difference Hessian to precondition DFT's relaxation (22 atoms): 13 s on 4 vCPUs (AMD EPYC).", "VASP, optB88-vdW relaxation (22 atoms, 16 k-points, 3 steps): 1.8 min on 32 vCPUs (AMD EPYC).", "VASP, optB88-vdW single point with band energies (22 atoms, 3×3×3 k-mesh, bands at 25 k-points): 83 s on 32 vCPUs (AMD EPYC).", "Together these used 2.8 vCPU-hours."]}}